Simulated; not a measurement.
{"formula": "LiW6CCl18", "space_group": "P1", "property": "magnetic ground state among collinear orders", "method": {"name": "r²SCAN+U (U = 3 eV on W)", "program": "dft", "known_error": "On oxides and halides with a U in our tests, it told rightly whether a magnet has a net moment or is an antiferromagnet in 158 of 184, missed measured ordered moments by 0.3 μB on average, and gave an order to 10 of 11 that really have none. Its competing phases and elements may have used any of our builds. Put on one zero, their energies agreed within 0.13 meV per atom in nine of ten, but about one magnetic run in fifty ended in another state."}, "notes": ["The moments are spins alone, and a site's is that within a sphere whose radius is about 0.4 of its atom's shortest bond. That holds only a third to three quarters of a 4d or 5d ion's spin.", "A label such as W8 counts that element's sites, in the structure's order.", "The values with spin–orbit coupling rest on a further run, with no atom moved and the spins started along c. All the others leave it out.", "The gap in r²SCAN+U may be too narrow, but a U on Mo or W can also open a gap in a crystal that is really a metal.", "The magnetic orders were compared without spin–orbit coupling, which is strong on W, and can change which is lowest.", "With a U, an order of the d orbitals can distort a crystal far more than it really does."], "caution": "Some of these results are doubtful; see the notes after them.", "values": {"magnetic_order": "ferrimagnetic", "kind_of_order_is_decided_in_this_method": false, "net_moment_μB_per_formula_unit": 0.0, "site_moments_μB": {"W8": 0.99, "W5": 1.42, "W12": -1.0, "W1": -1.42, "W4": -1.41, "W9": -1.24, "W6": -1.23, "W7": 1.01, "W2": 1.25, "W11": -1.0, "W10": 1.42, "W3": 1.22, "C1": -0.16, "C2": 0.16}, "with_spin_orbit": {"sizes_of_spin_moments_μB": {"W": {"from": 0.97, "to": 1.4}, "C": 0.16}}, "without_it_on_the_same_k_points": {"sizes_of_spin_moments_μB": {"W": {"from": 0.99, "to": 1.42}, "C": 0.16}}, "list_of_orders": [{"order": "the ground state's order (spins opposed in none of the W11–W12 pairs at 2.91 Å, all of the W1–W2 pairs at 2.91 Å, all of the W10–W9 pairs at 2.91 Å and all of the W5–W6 pairs at 2.91 Å)", "energy_meV_per_magnetic_atom": -309}, {"order": "spins opposed in all of the W11–W12 pairs at 2.91 Å, none of the W1–W2 pairs at 2.91 Å, all of the W10–W9 pairs at 2.91 Å and all of the W5–W6 pairs at 2.91 Å", "energy_meV_per_magnetic_atom": -266}, {"order": "spins opposed in none of the W11–W12 pairs at 2.91 Å, none of the W1–W2 pairs at 2.91 Å, all of the W10–W9 pairs at 2.91 Å and all of the W5–W6 pairs at 2.91 Å", "energy_meV_per_magnetic_atom": -259}, {"order": "parallel spins", "energy_meV_per_magnetic_atom": 0}]}, "structure": {"cell": {"a": 9.241, "b": 9.25, "c": 17.337, "alpha": 90.3, "beta": 90.19, "gamma": 119.74}, "sites": [["Li", "1a", 0, 0, 0], ["Li", "1a", 0.005, 0.9955, 0.5002], ["W", "1a", 0.1595, 0.4339, 0.8352], ["W", "1a", 0.1592, 0.4412, 0.6676], ["W", "1a", 0.2774, 0.8051, 0.8332], ["W", "1a", 0.2809, 0.8133, 0.6654], ["W", "1a", 0.4516, 0.2728, 0.3359], ["W", "1a", 0.4555, 0.2677, 0.168], ["W", "1a", 0.5286, 0.6804, 0.8344], ["W", "1a", 0.5324, 0.6963, 0.6669], ["W", "1a", 0.702, 0.1498, 0.3325], ["W", "1a", 0.7084, 0.1484, 0.1647], ["W", "1a", 0.8187, 0.523, 0.3351], ["W", "1a", 0.8298, 0.5177, 0.1676], ["C", "1a", 0.3322, 0.6473, 0.7506], ["C", "1a", 0.6682, 0.3222, 0.2506], ["Cl", "1a", 0.0086, 0.7631, 0.408], ["Cl", "1a", 0.0221, 0.7544, 0.0964], ["Cl", "1a", 0.0518, 0.7744, 0.7496], ["Cl", "1a", 0.0603, 0.5797, 0.2549], ["Cl", "1a", 0.0869, 0.5975, 0.5784], ["Cl", "1a", 0.0889, 0.596, 0.9221], ["Cl", "1a", 0.195, 0.2444, 0.7488], ["Cl", "1a", 0.2111, 0.2239, 0.41], ["Cl", "1a", 0.2139, 0.2192, 0.0943], ["Cl", "1a", 0.2275, 0.9965, 0.907], ["Cl", "1a", 0.2301, 0.0036, 0.5913], ["Cl", "1a", 0.2621, 0.0436, 0.2507], ["Cl", "1a", 0.3734, 0.4658, 0.5802], ["Cl", "1a", 0.3742, 0.4537, 0.9223], ["Cl", "1a", 0.3935, 0.4484, 0.2501], ["Cl", "1a", 0.4568, 0.0463, 0.7521], ["Cl", "1a", 0.4747, 0.0795, 0.4217], ["Cl", "1a", 0.4755, 0.0778, 0.0776], ["Cl", "1a", 0.5069, 0.872, 0.9212], ["Cl", "1a", 0.5115, 0.8848, 0.5786], ["Cl", "1a", 0.5289, 0.913, 0.2483], ["Cl", "1a", 0.5915, 0.5124, 0.7472], ["Cl", "1a", 0.6101, 0.5043, 0.4237], ["Cl", "1a", 0.6161, 0.4963, 0.0811], ["Cl", "1a", 0.7225, 0.914, 0.7542], ["Cl", "1a", 0.7503, 0.9583, 0.406], ["Cl", "1a", 0.7549, 0.9549, 0.0892], ["Cl", "1a", 0.767, 0.7251, 0.9072], ["Cl", "1a", 0.7723, 0.7473, 0.5949], ["Cl", "1a", 0.7901, 0.7129, 0.249], ["Cl", "1a", 0.8908, 0.3642, 0.4209], ["Cl", "1a", 0.9011, 0.3617, 0.0788], ["Cl", "1a", 0.9228, 0.3784, 0.7507], ["Cl", "1a", 0.9334, 0.1836, 0.251], ["Cl", "1a", 0.9661, 0.1953, 0.9092], ["Cl", "1a", 0.9658, 0.2019, 0.593]], "relaxed_in": "r²SCAN+U (U = 3 eV on W)", "starting_structure": "a calculated one from the Materials Project"}, "ground_state": {"method": "r²SCAN+U", "program": "dft", "energy_above_hull_meV_per_atom": 180}, "notes_on_the_results": {"notes": ["By their coarse meshes of k-points, the list's energies can be several meV off.", "The crystal's relaxation began in space group P6_3/m with 52 atoms in the primitive cell, and didn't keep that symmetry.", "The lowest calculated mixture of competing phases rests on the fitted energy of W, with which that metal's compounds are usually off by 0.1 eV for each of its atoms, and seldom by over 0.3. Alloys and other metal-rich compounds of W are left out in r²SCAN+U, and one of them might lower the mixture.", "The magnetic order is undecided, since the lowest states are too close to rank with confidence. One of them has a net moment of 3.0 μB per formula unit, and the values are for another. Its opposed W moments are equal, as in an antiferromagnet, and it counts as ferrimagnetic only because no symmetry relates their sites. Spins are opposed in all of the W1–W2 pairs at 2.91 Å and in none of the W7–W8 pairs at 2.91 Å.", "No state is clearly lower than this one, of those found from 69 collinear starts. The list's distances and energies, per W, are from rougher runs with fewer k-points, on one structure close to the final one. With the two compared states relaxed and with the full k-points, this state lies 56 meV per W below the state that parallel spins led to. Some spins of a parallel start turned over by themselves, so there is no relaxed parallel state to compare with. The list leaves out further states, from −259 up.", "By our own fit to the orders' energies, the couplings compete. So a non-collinear order, which this search leaves out, may be lower.", "The electrons with a U may settle in several states, and this is the lowest that a search found in this cell. The orbitals with a U have less symmetry than the starting structure, and the atoms were free to follow.", "A U works against bonds between atoms of Mo or W, and favours moments in their place. In our tests the U stretched the Mo–Mo pairs of four halides 0.6 to 0.7 Å beyond their measured lengths, which r²SCAN alone missed by 0.2 to 0.3. It stretched two other crystals' by 0.2, and left several as they were. In this crystal, atoms of Mo or W have moments, and their polyhedra share edges or faces. Not all such neighbours really bond. But if these do, their moments, their couplings and the gap may be false, and a form with shorter bonds may be more stable."]}}